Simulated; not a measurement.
{"formula": "CrMn2GaC", "space_group": "P4/mmm", "property": "plasma frequency and Fermi velocity", "method": {"name": "r²SCAN", "program": "The DFT code and BoltzTraP2 26.3.1", "known_error": "In our tests on 28 metals, its plasma frequencies missed the measured ones by 13% in the median and were mostly too high, most of all in the magnets Fe and FeSn, at 1.7 and 2.6 times the measured."}, "notes": ["BoltzTraP2 interpolated the bands from 1963 irreducible k-points. The sums over the Fermi surface are at 300 K, without spin–orbit coupling, averaged over magnetic domains. The plasma frequency is Drude's, unscreened. All electrons are taken to have one mean free path λ, which isn't calculated. Correlations that make electrons heavier are left out.", "These are the figures of the magnetic order that is given, and can change much with that order.", "The remaining notes are on the crystal's structure and ground state.", "r²SCAN puts the magnetic metals Cr, Fe and Co too low in energy beside many of their compounds, so one that has been made can seem unstable, most of all where that element is among its competing phases.", "r²SCAN can give a metal moments that are too large, or that the real one lacks, and can choose the wrong order."], "caution": "The crystal's structure or ground state is in some doubt; see the notes after the results.", "values": {"plasma_frequency_eV": 2.64, "rms_fermi_velocity_1e5_m_per_s": 2.95, "resistivity_times_mean_free_path_1e-16_ohm_m2": 21.8, "lowest_plasma_frequency_eV": 2.54, "highest_plasma_frequency_eV": 2.84, "resistivity_times_mean_free_path_along_best_axis_1e-16_ohm_m2": 18.8, "resistivity_times_mean_free_path_along_worst_axis_1e-16_ohm_m2": 23.7}, "structure": {"cell": {"a": 3.961, "c": 3.872}, "sites": [["Cr", "1a", 0, 0, 0], ["Mn", "2e", 0, 0.5, 0.5], ["Ga", "1c", 0.5, 0.5, 0], ["C", "1b", 0, 0, 0.5]], "relaxed_in": "r²SCAN", "starting_structure": "a calculated one, made by putting other elements into a structure from the Materials Project or the Crystallography Open Database and relaxing it with the learned potential PET-OMat"}, "ground_state": {"method": "r²SCAN", "program": "dft", "energy_above_hull_meV_per_atom": 11, "magnetic_order": "antiferromagnetic"}, "notes_on_the_results": {"notes": ["The plasma frequency is 2.54 eV in the ab plane and 2.84 along c, with a root mean square of 2.64. On their own k-mesh, these sums have 0.37 states per eV and atom at the Fermi level.", "The resistivity times λ is 23.7 × 10⁻¹⁶ Ω m² in the ab plane and 18.8 along c, with a harmonic mean of 21.8.", "The remaining notes are on the crystal's structure and ground state.", "The crystal's relaxation began in space group P4/mbm with 10 atoms in the primitive cell, and ended within 0.03 Å of the higher symmetry of space group P4/mmm.", "In its magnetic order, a distortion strains the crystal by up to 1.9%, which is averaged out in the structure that is given."]}, "run_times": {"this_property": ["r²SCAN single point with band energies, 9 runs (10 atoms, 9×9×9 k-mesh, spin-polarised): from 15 s (bands at 102 k-points) to 37 s (bands at 677 k-points) on 16 vCPUs (AMD EPYC), summing to 4.3 min.", "BoltzTraP2, band interpolation and Boltzmann transport, 4 runs (10 atoms, 12 bands): from 5 s (102 irreducible k-points) to 20 s (1,963 irreducible k-points) on 4 vCPUs (Intel Xeon), summing to 36 s.", "Together these used 71 vCPU-minutes."]}}